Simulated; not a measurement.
{"formula": "LaCu6Zn6", "space_group": "Immm", "property": "electric field gradients and quadrupole couplings", "method": {"name": "r²SCAN", "program": "dft", "known_error": "In our tests on 74 crystals, 83 quadrupole couplings of various elements lay typically 10% from the measured ones, and within 25% four times in five, though small ones can be far off."}, "notes": ["The gradients are for atoms at rest. Vzz is the tensor's principal value of largest size. A coupling is the size of eQVzz/h, for the isotope's tabulated quadrupole moment Q (Stone, IAEA, INDC(NDS)-0833, 2021). A site's number counts its element's sites in the structure's order."], "caution": "Some of these results are doubtful; see the notes after them.", "values": {"sites": {"La": {"Vzz_1e21_V_per_m2": 9.12, "asymmetry": 0.05, "isotope": "139La", "quadrupole_coupling_size_MHz": 45.4, "highest_NQR_line_MHz": 9.73}, "Cu1": {"Vzz_1e21_V_per_m2": -3.93, "asymmetry": 0.14, "Vzz_axis": "along c", "isotope": "63Cu", "quadrupole_coupling_size_MHz": 20.9, "highest_NQR_line_MHz": 10.5}, "Cu2": {"Vzz_1e21_V_per_m2": 2.38, "asymmetry": 0.91, "Vzz_axis": "at 83° to its shortest bond (to Cu)", "isotope": "63Cu", "quadrupole_coupling_size_MHz": 12.6, "highest_NQR_line_MHz": 7.14}, "Zn1": {"Vzz_1e21_V_per_m2": -1.73, "asymmetry": 0.2, "isotope": "67Zn", "quadrupole_coupling_size_MHz": 5.11, "highest_NQR_line_MHz": 1.52}, "Zn2": {"Vzz_1e21_V_per_m2": 3.19, "asymmetry": 0.39, "isotope": "67Zn", "quadrupole_coupling_size_MHz": 9.41, "highest_NQR_line_MHz": 2.75}, "Zn3": {"Vzz_1e21_V_per_m2": -4.79, "asymmetry": 0.48, "isotope": "67Zn", "quadrupole_coupling_size_MHz": 14.1, "highest_NQR_line_MHz": 4.07}}}, "structure": {"cell": {"a": 4.859, "b": 8.725, "c": 8.877}, "sites": [["La", "2a", 0, 0, 0], ["Cu", "4h", 0, 0.2669, 0.5], ["Cu", "8k", 0.25, 0.25, 0.25], ["Zn", "4g", 0, 0.3513, 0], ["Zn", "4i", 0, 0, 0.3542], ["Zn", "4j", 0.5, 0, 0.2206]], "relaxed_in": "r²SCAN", "starting_structure": "a calculated one from the Alexandria database"}, "ground_state": {"method": "r²SCAN", "program": "dft", "energy_above_hull_meV_per_atom": 52, "magnetic_order": "none"}, "notes_on_the_results": {"notes": ["By Löwdin's projections, Cu1's d orbitals hold 9.79 electrons, and dxy + dx²−y² − (dxz + dyz)/2 − dz² is 0.00, with z along the axis of Vzz; Cu2's d orbitals hold 9.79 electrons, and dxy + dx²−y² − (dxz + dyz)/2 − dz² is −0.01, with z along the axis of Vzz. These counts move charge from anions to cations, so they compare only between sites with like neighbours, and to about 0.03 electron. A positive imbalance makes Vzz more positive, but uneven p orbitals, which aren't counted, often outweigh it.", "At La, Zn1, Zn2 and Zn3, a coarser mesh of k-points may change the gradient by up to a quarter, or by 0.04 × 10²¹ V/m² where it is small.", "Where the asymmetry is near 1, Vzz's sign and axis say little."]}, "run_times": {"this_property": ["r²SCAN single point with electric field gradients, 2 runs (13 atoms): 12 s (500 k-points) and 31 s (1,215 k-points) on 16 vCPUs (AMD EPYC).", "r²SCAN single point (13 atoms, 500 k-points): 12 s on 16 vCPUs (AMD EPYC).", "Together these used 15 vCPU-minutes."]}}